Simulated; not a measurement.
{"formula": "Cs2PrNpO6", "space_group": "Fm-3m", "property": "refractive index and optical absorption", "method": {"name": "r²SCAN by independent particles, moved to HSE06's gap, without excitons, local fields, phonons or spin–orbit coupling", "program": "our DFT code", "known_error": "We have no test with 4f electrons held in the core, and in our tests on 54 other crystals with direct gaps over 1.2 eV, it missed the refractive index measured below the gap by 3% on average."}, "notes": ["The onsets share the error of HSE06's gap. In our three tests on gaps that end in an empty f level, HSE06 without spin–orbit coupling lay 0 to 1.1 eV above the measured optical gap.", "The remaining notes are on the crystal's structure and ground state.", "Pr is calculated as trivalent, with its 4f electrons held in the core, so their moment and levels are left out. Its PAW file is pslibrary's, regenerated with an added f projector that was set by agreement with VASP.", "With spin–orbit coupling a gap in r²SCAN is usually too narrow, so it needn't be nearer the real one than the gap without.", "The ground state's values with spin–orbit coupling are our DFT code's without it, plus the changes that VASP finds in r²SCAN, since our DFT code can't add it with our PAW files that hold 4f electrons in the core."], "caution": "Some of these results are doubtful; see the notes after them.", "structure": {"cell": {"a": 8.935}, "sites": [["Cs", "8c", 0.25, 0.25, 0.25], ["Pr", "4a", 0, 0, 0], ["Np", "4b", 0.5, 0.5, 0.5], ["O", "24e", 0.2726, 0, 0]], "relaxed_in": "r²SCAN", "starting_structure": "a calculated one from the Alexandria database"}, "values": {"refractive_index_at_long_wavelengths": 2.07, "electronic_permittivity": 4.29, "refractive_index_at_589_nm": 2.15, "abbe_number": 18, "onset_of_direct_absorption_at_1_per_μm_eV": 3.91, "onset_above_band_gap_eV": 0.87, "onset_of_direct_absorption_at_10_per_μm_eV": 3.98, "direct_absorption_at_589_nm_per_μm": 0, "efficiency_of_an_ideal_solar_cell_0.5_μm_thick_by_direct_absorption_percent": 1.3}, "ground_state": {"method": "r²SCAN", "program": "our DFT code", "energy_above_hull_meV_per_atom": 48, "magnetic_order_without_4f_moments": "none"}, "notes_on_the_results": {"notes": ["Every transition is moved up by 1.68 eV, which makes the least direct gap 3.03 eV, as in HSE06. That is also its band gap.", "The transition across r²SCAN's least direct gap, at Γ, is forbidden or nearly so: its Kane energy 2|p|²/m is under 0.01 eV. The first transition at that point whose mean Kane energy is 1 eV or more lies 1.20 eV higher.", "Direct absorption that is under 1 per μm, but can still matter in a thick piece, begins at the least direct gap of 3.03 eV.", "Up to 10 eV, the mean ε₂, smoothed by 0.1 eV, has peaks of 6.4 at 4.3 eV, 3.8 at 5.7 eV, 6.0 at 7.2 eV and 4.8 at 8.1 eV.", "Sunlight (AM1.5G) offers 1.7 mA/cm² above the band gap of 3.03 eV, of which a film 500 nm thick on a mirror, with no reflection at its front, absorbs 0.5. With only the radiative loss of a perfect absorber with that gap, a film's efficiency would be 1.3%. That is as uncertain as the absorption near the edge.", "The shift exceeds the gap that it corrects, so the strength of the absorption near the edge is uncertain. With an empty 5f shell, the real absorption can begin far under HSE06's gap. UO₃'s begins about 1 eV under it (Wei et al., Chem. Sci. 16, 6744, 2025), and uranyl salts absorb from 2.5 eV (Skrodzki et al., Sci. Rep. 8, 11629, 2018), though our HSE06 gives UO₂F₂ a gap of 5.0 eV. If p, d or f levels of Np form a band edge, spin–orbit coupling mixes them, which can brighten a weak or forbidden transition, though not one that parity forbids. The 4f electrons of Pr are held in the core, so every transition from or to them is missing, and the real crystal can absorb light below these onsets. r²SCAN misplaces the f levels of Np, so the transitions from or to them are unreliable.", "Spin–orbit coupling, which is left out, narrows the least direct gap by an estimated 0.46 eV, and may move the onsets by as much. The Abbe number would be lower, with the edge so near to blue light. A solar cell's efficiency could be far from this one.", "The remaining notes are on the crystal's structure and ground state.", "Pr's filled 4f level can really lie above the anions' bands, and narrow the gap greatly. Pr is really tetravalent in oxides such as PrO₂, but is held trivalent here. By this crystal's formula, its anions need more than three electrons from each Pr, so it may really hold Pr⁴⁺, with another gap, a smaller volume and a lower energy.", "The ground state's band edges weren't searched for again with spin–orbit coupling, so its gap with that may be too wide."]}, "run_times": {"this_property": ["Our DFT code, HSE06 single point with band energies (10 atoms, 5×5×5 k-mesh, bands at 4 k-points): 1.7 min on 16 vCPUs (Intel Xeon).", "Our DFT code, r²SCAN single point with independent-particle optics, 2 runs (10 atoms, 5×5×5 k-mesh): 8 s (1 k-point for the optics, 32 empty bands) and 59 s (53 empty bands, k·p interpolation between the k-points) on 4 vCPUs (Intel Xeon).", "Together these used 31 vCPU-minutes."]}}